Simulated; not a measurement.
{"series": "Scattering at the faces of Al2Y (C15), flat and bare", "what_changes": "the face", "about": "These values are gathered from the members' own records, and the series may have further members that aren't given here. A pair of members is compared in the methods that have both. The methods disagree on it if two put it in opposite orders, each by more than any stated margin, and it's otherwise too close to tell if one is within that margin. Signs are counted likewise. A percentage is null where the mean size is within the margin. Agreement between methods doesn't show that they're right.", "quantities": [{"quantity": "drift_lost", "methods_and_checks": ["Plane-wave PAW DFT in the DFT code gave the probabilities with which the face reflects each Bloch state at the Fermi level of a half-infinite crystal into each other one. Boltzmann's equation then gave what that costs a current along the face, with the crystal's own band velocities and one mean free path for all states. Nothing is fitted. Each face is flat, and was relaxed in r²SCAN in its smallest repeat. All methods share those structures. Faces and their endings were chosen by their geometry, and not by their energies. drift_lost is 0 for a face that keeps every electron's velocity along it, and 1 for a diffuse one, and it passes 1 where electrons are turned back. One minus it is the specularity that gives a thick film the same resistivity under Fuchs' boundary condition on this crystal's own Fermi surface. That isn't the one that the free-electron formula would fit, nor the share that keeps its wavevector. The added resistivity times the thickness is for one such face on a film that is much thicker than the mean free path, and doesn't depend on that path. Both are means over the current's directions in the face, unless one is named. A point defect's cross-section is the rise in drift_lost over the flat bare face's, times the area for each defect. The atoms are frozen. Left out are roughness on scales beyond the cell, any conduction by surface states or by a covering layer itself, collisions while an electron lingers at the face, and a thin film's own quantised bands. This method missed its lab check. The main method differed from 14 measured rises in resistivity of thin single-crystal films, of 6 elemental metals, by a factor of 1.8 on average (all too low), with a guessed roughness or cover and the other face diffuse. In the one magnet it was over fourfold too low. It differed from 12 measured effects of covering or roughening a face by a factor of 2.0 on average, and on differences between one metal's covers did hardly better than predicting none. Nearly all of those measurements are from one laboratory. No compound has a firm check. Earlier calculations of scattering at faces missed too. For adsorbates in eight small cells, a cutoff of 570 eV, a thicker slab and a denser self-consistent mesh each moved drift_lost by at most 1.5%, four times the summed k-points by at most 3% (but one bare face's by 7%), and a deeper and finer relaxation by at most 6%. Cells 1.5 times as wide moved it by at most 3% for four rough faces and by +13% for an oxidised one, and raised four lone adsorbates' cross-sections by 0 to 23%. A smearing of 0.2 eV can itself change a face's reflections. Quantum wave packets, in tight-binding models fitted to DFT, were run on wide unrelaxed films 4 to 10 nm thick, with a lifetime of 15 fs. Their rise over the bulk's resistivity was the following multiple of this model's for the same finite film: 1.07 to 1.4 for rough Cu(111) and Cu(100), 1.4 to 1.6 for rough Rh(111), 1.6 to 2.4 for rough Mo(100), 0.8 to 0.9 for flat Cu(111), 1.2 to 1.3 for flat Rh(111), and 1.6 to 1.9 for flat Mo(100). On flat Cu(100) they gave a rise of 2 to 4%, where this model gives under 0.5%."], "members": [{"member": "Al2Y(111), ending in Al that lies 1.70 Å above the next layer, of Y", "note": "Its values are averaged over the thermal window at 300 K, and aren't the Fermi level's alone. With one lifetime in place of one path, its drift_lost in r²SCAN is 0.56.", "r²SCAN": 0.505, "PBEsol": 0.51, "LAK": 0.52}, {"member": "Al2Y(100), ending in Al", "note": "Its values are averaged over the thermal window at 300 K, and aren't the Fermi level's alone. With one lifetime in place of one path, its drift_lost in r²SCAN is 0.43.", "r²SCAN": 0.397, "PBEsol": 0.386, "LAK": 0.394}], "agreement": {"margin": 0.02, "all methods": {"on_each_member's_sign": {"agree": 2, "disagree": 0}, "on_each_pair's_order": {"agree": 1, "disagree": 0}}, "PBEsol against r²SCAN": {"on_each_member's_sign": {"agree": 2, "disagree": 0}, "on_each_pair's_order": {"agree": 1, "disagree": 0}, "mean_difference": -0.003, "mean_absolute_difference_as_percent_of_the_mean_size": 1.8, "mean_absolute_difference_in_changes_between_members_as_percent_of_their_mean_size": 14.8}, "LAK against r²SCAN": {"on_each_member's_sign": {"agree": 2, "disagree": 0}, "on_each_pair's_order": {"agree": 1, "disagree": 0}, "mean_difference": 0.006, "mean_absolute_difference_as_percent_of_the_mean_size": 2.0, "mean_absolute_difference_in_changes_between_members_as_percent_of_their_mean_size": 16.7}}}, {"quantity": "one face's added resistivity times the film's thickness, in µΩ cm nm", "methods_and_checks": ["Plane-wave PAW DFT in the DFT code gave the probabilities with which the face reflects each Bloch state at the Fermi level of a half-infinite crystal into each other one. Boltzmann's equation then gave what that costs a current along the face, with the crystal's own band velocities and one mean free path for all states. Nothing is fitted. Each face is flat, and was relaxed in r²SCAN in its smallest repeat. All methods share those structures. Faces and their endings were chosen by their geometry, and not by their energies. drift_lost is 0 for a face that keeps every electron's velocity along it, and 1 for a diffuse one, and it passes 1 where electrons are turned back. One minus it is the specularity that gives a thick film the same resistivity under Fuchs' boundary condition on this crystal's own Fermi surface. That isn't the one that the free-electron formula would fit, nor the share that keeps its wavevector. The added resistivity times the thickness is for one such face on a film that is much thicker than the mean free path, and doesn't depend on that path. Both are means over the current's directions in the face, unless one is named. A point defect's cross-section is the rise in drift_lost over the flat bare face's, times the area for each defect. The atoms are frozen. Left out are roughness on scales beyond the cell, any conduction by surface states or by a covering layer itself, collisions while an electron lingers at the face, and a thin film's own quantised bands. This method missed its lab check. The main method differed from 14 measured rises in resistivity of thin single-crystal films, of 6 elemental metals, by a factor of 1.8 on average (all too low), with a guessed roughness or cover and the other face diffuse. In the one magnet it was over fourfold too low. It differed from 12 measured effects of covering or roughening a face by a factor of 2.0 on average, and on differences between one metal's covers did hardly better than predicting none. Nearly all of those measurements are from one laboratory. No compound has a firm check. Earlier calculations of scattering at faces missed too. For adsorbates in eight small cells, a cutoff of 570 eV, a thicker slab and a denser self-consistent mesh each moved drift_lost by at most 1.5%, four times the summed k-points by at most 3% (but one bare face's by 7%), and a deeper and finer relaxation by at most 6%. Cells 1.5 times as wide moved it by at most 3% for four rough faces and by +13% for an oxidised one, and raised four lone adsorbates' cross-sections by 0 to 23%. A smearing of 0.2 eV can itself change a face's reflections. Quantum wave packets, in tight-binding models fitted to DFT, were run on wide unrelaxed films 4 to 10 nm thick, with a lifetime of 15 fs. Their rise over the bulk's resistivity was the following multiple of this model's for the same finite film: 1.07 to 1.4 for rough Cu(111) and Cu(100), 1.4 to 1.6 for rough Rh(111), 1.6 to 2.4 for rough Mo(100), 0.8 to 0.9 for flat Cu(111), 1.2 to 1.3 for flat Rh(111), and 1.6 to 1.9 for flat Mo(100). On flat Cu(100) they gave a rise of 2 to 4%, where this model gives under 0.5%."], "members": [{"member": "Al2Y(111), ending in Al that lies 1.70 Å above the next layer, of Y", "note": "Its values are averaged over the thermal window at 300 K, and aren't the Fermi level's alone. With one lifetime in place of one path, its drift_lost in r²SCAN is 0.56.", "r²SCAN": 16.08, "PBEsol": 15.87, "LAK": 17.25}, {"member": "Al2Y(100), ending in Al", "note": "Its values are averaged over the thermal window at 300 K, and aren't the Fermi level's alone. With one lifetime in place of one path, its drift_lost in r²SCAN is 0.43.", "r²SCAN": 12.34, "PBEsol": 11.74, "LAK": 12.59}], "agreement": {"margin": 0.3, "all methods": {"on_each_member's_sign": {"agree": 2, "disagree": 0}, "on_each_pair's_order": {"agree": 1, "disagree": 0}}, "PBEsol against r²SCAN": {"on_each_member's_sign": {"agree": 2, "disagree": 0}, "on_each_pair's_order": {"agree": 1, "disagree": 0}, "mean_difference": -0.405, "mean_absolute_difference_as_percent_of_the_mean_size": 2.9, "mean_absolute_difference_in_changes_between_members_as_percent_of_their_mean_size": 10.4}, "LAK against r²SCAN": {"on_each_member's_sign": {"agree": 2, "disagree": 0}, "on_each_pair's_order": {"agree": 1, "disagree": 0}, "mean_difference": 0.71, "mean_absolute_difference_as_percent_of_the_mean_size": 5.0, "mean_absolute_difference_in_changes_between_members_as_percent_of_their_mean_size": 24.6}}}]}